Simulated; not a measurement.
{"formula": "PbMgGeCl6", "space_group": "P-31c", "property": "orbital make-up of the electronic states", "method": {"name": "r²SCAN+rVV10, with Löwdin's projections of the states", "program": "our DFT code", "known_error": "In our tests on 61 crystals, our DFT code and VASP agreed within 0.05 eV on a centre and 1 point on a share nine times in ten, but another choice of orbitals often changes a share by 10 to 60% of itself, and typically moves a centre by 0.1 eV, or by 0.3 for an early metal's d and 0.7 for a metal's p."}, "notes": ["Our DFT code projects the states on free atoms' orbitals, made orthogonal by Löwdin's method, and our own script averages over energy, so counts and shares are approximate.", "A shell's centre is the mean energy of the middle 80% of its filled states, over all its element's atoms, and its marks are the means around their 10% and 90% points. Its count includes its share of the bonds, so a formally empty shell has one too.", "Energies are from the valence-band top, and states are counted down to −17 eV. A shell may have gaps between its marks, so its centre is a mean and needn't be a level. Weight in a distant band can pull a mark far out, and the centre too.", "The shares of the highest filled and the lowest empty state are means over any states that are degenerate with them. Those within 0.3 eV can differ, since a flatter band nearby can outweigh that state.", "The rest of the states lies in shells that aren't named, such as most elements' outer s, or in no orbital, as between the atoms. Most metals' empty p shells aren't projected on, so their neighbours' counts and shares take in part of that weight.", "These states are calculated without spin–orbit coupling, which would split Pb 6p.", "The remaining notes are on the crystal's structure and ground state.", "Without spin–orbit coupling, the gap in r²SCAN+rVV10 of a halide of Tl or Pb is typically about 10% too narrow.", "With spin–orbit coupling a gap in r²SCAN+rVV10 is usually too narrow, so it needn't be nearer the real one than the gap without."], "values": {"filled_shells": {"Pb 6s": {"electrons_per_atom": 2.0, "centre_eV": -6.82, "lower_mark_eV": -8.6, "upper_mark_eV": -1.5}, "Pb 6p": {"electrons_per_atom": 1.2, "centre_eV": null, "lower_mark_eV": null, "upper_mark_eV": -2.6}, "Ge 4s": {"electrons_per_atom": 2.0, "centre_eV": -5.79, "lower_mark_eV": -9.5, "upper_mark_eV": -0.5}, "Ge 4p": {"electrons_per_atom": 1.5, "centre_eV": null, "lower_mark_eV": null, "upper_mark_eV": -2.9}, "Cl 3p": {"electrons_per_atom": 5.5, "centre_eV": -2.83, "lower_mark_eV": -4.6, "upper_mark_eV": -1.5}}, "shares_within_0.3_eV_of_the_valence_band_top_percent": {"Cl 3p": 67, "Ge 4s": 25, "Pb 6s": 5, "Pb 6p": 1, "the rest": 2}, "shares_within_0.3_eV_of_the_conduction_band_bottom_percent": {"Pb 6p": 48, "Ge 4p": 29, "Cl 3p": 8, "the rest": 14}, "shares_of_the_highest_filled_state_percent": {"Cl 3p": 68, "Ge 4s": 25, "Pb 6s": 6, "the rest": 1}, "shares_of_the_lowest_empty_state_percent": {"Pb 6p": 48, "Ge 4p": 30, "Cl 3p": 7, "the rest": 15}}, "structure": {"cell": {"a": 6.642, "c": 12.296}, "sites": [["Pb", "2b", 0, 0, 0], ["Mg", "2c", "1/3", "2/3", 0.25], ["Ge", "2d", "2/3", "1/3", 0.25], ["Cl", "12i", 0.0172, 0.3687, 0.1322]], "relaxed_in": "r²SCAN+rVV10", "starting_structure": "a calculated one from the Alexandria database"}, "ground_state": {"method": "r²SCAN+rVV10", "program": "our DFT code", "energy_above_hull_meV_per_atom": 54, "magnetic_order": "none"}, "notes_on_the_results": {"notes": ["Part of Pb 6p lies far down, among the s bands, which pull its lower mark down to −15.2 eV, and can pull its centre too, which comes out at −5.48 eV, so neither is given as a value.", "Part of Ge 4p lies far down, among the s bands, which pull its lower mark down to −15.1 eV, and can pull its centre too, which comes out at −5.48 eV, so neither is given as a value."]}, "run_times": {"this_property": ["Our DFT code, r²SCAN+rVV10 single point with density of states (18 atoms, 75 k-points, 500-point k-mesh for the density of states): 15 s on 16 vCPUs (AMD EPYC)."]}}